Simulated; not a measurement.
{"formula": "SrY2H8", "space_group": "Immm", "property": "electric field gradients and quadrupole couplings", "method": {"name": "r²SCAN", "program": "dft", "known_error": "In our tests on 74 crystals, 83 quadrupole couplings of various elements lay typically 10% from the measured ones, and within 25% four times in five, though small ones can be far off."}, "notes": ["The gradients are for atoms at rest. Vzz is the tensor's principal value of largest size. A coupling is the size of eQVzz/h, for the isotope's tabulated quadrupole moment Q (Stone, IAEA, INDC(NDS)-0833, 2021). A site's number counts its element's sites in the structure's order.", "Our tests had no ²H.", "The remaining notes are on the crystal's structure and ground state.", "The gap in r²SCAN is typically 20 to 30% too narrow, by our tests."], "structure": {"cell": {"a": 3.69, "b": 5.481, "c": 11.204}, "sites": [["Sr", "2a", 0, 0, 0], ["Y", "4i", 0, 0, 0.3204], ["H", "4h", 0, 0.1999, 0.5], ["H", "4j", 0.5, 0, 0.1735], ["H", "8l", 0, 0.2813, 0.1633]], "relaxed_in": "r²SCAN", "starting_structure": "a guess, made by putting other elements into a known structure and scaling its cell"}, "values": {"sites": {"Sr": {"Vzz_1e21_V_per_m2": -2.04, "asymmetry": 0.74, "isotope": "87Sr", "quadrupole_coupling_size_MHz": 15.0, "highest_NQR_line_MHz": 2.39}, "Y": {"Vzz_1e21_V_per_m2": -3.73, "asymmetry": 0.2}, "H1": {"Vzz_1e21_V_per_m2": 0.178, "asymmetry": 0.47, "Vzz_axis": "along c", "isotope": "2H", "quadrupole_coupling_size_MHz": 0.012, "highest_NQR_line_MHz": 0.011}, "H2": {"Vzz_1e21_V_per_m2": -0.137, "asymmetry": 0.35, "Vzz_axis": "along b", "isotope": "2H", "quadrupole_coupling_size_MHz": 0.0095, "highest_NQR_line_MHz": 0.0079}, "H3": {"Vzz_1e21_V_per_m2": -0.184, "asymmetry": 0.75, "Vzz_axis": "at 37° to the line to its nearest atom, an H", "isotope": "2H", "quadrupole_coupling_size_MHz": 0.013, "highest_NQR_line_MHz": 0.012}}}, "ground_state": {"method": "r²SCAN", "program": "dft", "energy_above_hull_meV_per_atom": 35, "magnetic_order": "none"}, "run_times": {"this_property": ["r²SCAN single point with electric field gradients (11 atoms, 320 k-points): 10 s on 4 vCPUs (Intel Xeon)."]}}